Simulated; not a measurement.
{"material": "amorphous SiO₂/largely crystalline HfO₂ with an oxide layer of 75% Ta and 25% Dy", "family": "dipole layers between amorphous silica and largely crystalline hafnia", "design": {"dopant": "Dy", "codopant": "Ta", "share": 75}, "added_cations_1e14_per_cm2": {"Dy": 1.81, "Ta": 5.44}, "method": "Learned potentials made this structure. NEP89 quenched the two films, and PET-MAD relaxed them, and then, with every mass set to 25 u, melted the middle of the stack at 5000 K, held it at 3200 K for 4.5 ps, cooled it to 1400 K in 9 ps and then to 100 K, and relaxed it. r²SCAN in our DFT code at 500 eV (PAW, Γ point, dipole correction) then relaxed it for up to 12 steps, towards 0.12 eV/Å. Atoms tagged 0 stayed where the potentials put them, and those tagged 2 moved as one body. The undoped stacks' and crystalline oxides' values were calculated beforehand in our DFT code, with the same PAW files. A threshold shift is the vacuum step of a blank, which is the same stack with a layer of HfO₂, less this stack's. The learned potential is poor for open 4f shells, so it melted Y in place of Dy, and only the DFT relaxation tells the two apart. There Dy is trivalent, with its 4f electrons held in the core, so their levels are left out of the gap.", "check_against_measurements": "This method missed its check: for six elements, differences between mean shifts were 0.32 V off, where 0.25 was allowed and predicting no change gives 0.44. That supports a large change's direction, and not its size. The other quantities are unchecked. Measured with Dy alone, in other stacks: about −0.25 V from a 1 nm cap, of which an unknown share reached the interface (Van Elshocht et al., Journal of Vacuum Science and Technology B 27, 209, 2009).", "limits": "There is no silicon channel, gate metal or fixed charge, and the layer was put at the interface by hand. The potentials have no explicit long-range electrostatics. PET-MAD's energies favour large dipoles more than r²SCAN's do, so it probably exaggerates differences between layers. The slab's free faces can set its gap. The melt's height is fixed by an assumed volume for each oxide, which the added thickness mostly repeats.", "note": "This is one small glass. Its step scatters from glass to glass by 0.6 to 1.2 V, depending on the layer, so only the mean of many is a prediction. A state's shares are as our DFT code divides it among the atoms, and another division would give other shares.", "caution": "Some of these results are doubtful; see the notes after them.", "zero_of_the_shifts": "The blank only adds HfO₂ to HfO₂, which should shift nothing, yet its vacuum step lies 0.26 ± 0.05 V from that of the stack with no layer, for an unknown cause. So the zero of these shifts is unsure by about that much, and those from the blank were mostly more negative than the measured ones. This layer's mean shift is negative from the blank and positive from the stack with no layer, so the calculation doesn't show which way it moves a threshold.", "threshold_shift_of_all_cells_V": {"mean": -0.129, "standard_error": 0.079, "cells": 127, "mean_from_the_stack_with_no_layer": 0.136}, "r2SCAN": {"vacuum_step_hafnia_less_silica_eV": -0.315, "slab_gap_eV": 3.157, "highest_filled_state_shares": {"Si": 0.0, "O": 0.96, "Hf": 0.04, "Ta": 0.0, "Dy": 0.0}, "lowest_empty_state_shares": {"Si": 0.01, "O": 0.35, "Hf": 0.04, "Ta": 0.6, "Dy": 0.0}, "threshold_shift_V": -1.526, "largest_force_left_eV_per_angstrom": 0.114, "dopants": {"Dy": {"effective_coordination_number": 5.26, "oxygen_bond_angstrom": 2.302, "share_of_its_oxygens_on_Si": 0.45, "share_of_its_oxygens_on_Hf": 0.55}, "Ta": {"effective_coordination_number": 5.08, "oxygen_bond_angstrom": 1.942, "share_of_its_oxygens_on_Si": 0.2, "share_of_its_oxygens_on_Hf": 0.56}}, "Si_O_Si_bridges": 43, "oxygens_on_one_Si": 10, "O_O_bonds": 0}, "structure_from_the_learned_potentials": {"cell_angstrom": [10.5, 10.5, 30.0], "elements": "Si O O O O Si Si O O O Si O Si O O Si Si O Si Si O O O O O O O Si O O Si O O O O O O O Si O Si Si O O Si O Si O O O O Si O O O O Si O O O Si O O Si O O Si O O Si Si Si O O O O Hf O O Hf Hf O O O O O Hf O O O O O Hf O O O Hf O O O O O O Hf O O Hf Hf Hf O O O O O Hf O O Hf Hf Hf O O Hf O O Hf O O O O Hf Hf O O Hf O Hf O Hf Hf O Hf Hf O O O Ta Ta O Ta Dy O O Ta Dy Ta O O O O O O O O Ta O O O O O", "tags": "11111010010010001101010101001101001111001001101010010010000111100101101111211121121112111212112221221111212212122111111222222121212211222212222211111111111111111111111111", "positions_angstrom": [[7.986, 4.696, 11.569], [7.162, 9.332, 12.069], [2.166, 8.796, 11.083], [10.051, 9.5, 11.813], [6.363, 4.877, 11.214], [1.683, 9.349, 6.04], [9.11, 6.907, 9.717], [3.358, 4.165, 8.636], [4.925, 0.256, 5.797], [8.515, 8.344, 10.132], [9.61, 0.079, 6.224], [5.833, 0.377, 8.264], [5.088, 4.37, 12.123], [0.012, 7.313, 8.916], [5.95, 8.423, 5.468], [5.747, 9.278, 8.534], [7.857, 2.017, 10.078], [4.114, 7.101, 15.264], [7.364, 8.308, 6.312], [4.912, 1.718, 10.972], [2.105, 6.207, 7.883], [8.13, 4.588, 13.206], [8.967, 1.576, 6.046], [10.315, 1.645, 13.99], [4.511, 8.769, 7.589], [5.608, 8.842, 10.029], [7.072, 8.589, 7.895], [4.584, 9.181, 5.994], [8.402, 0.573, 10.582], [5.458, 4.869, 13.602], [1.116, 0.447, 8.345], [1.057, 4.528, 13.02], [8.209, 4.13, 6.736], [3.106, 8.949, 5.317], [9.858, 7.146, 13.791], [2.358, 6.744, 12.499], [6.254, 2.046, 10.156], [4.91, 0.247, 11.643], [8.014, 2.541, 6.968], [8.266, 6.064, 8.636], [8.542, 9.573, 11.168], [0.682, 6.831, 7.511], [0.907, 7.991, 6.433], [1.632, 0.346, 12.573], [5.606, 9.297, 11.572], [1.533, 2.036, 8.33], [1.276, 0.889, 14.065], [8.243, 2.182, 8.54], [1.552, 5.142, 10.376], [2.145, 10.183, 7.352], [6.48, 2.259, 6.56], [1.063, 9.947, 11.351], [10.131, 0.107, 7.782], [10.202, 5.732, 6.855], [3.578, 4.698, 11.743], [7.892, 6.78, 6.143], [8.597, 5.654, 7.087], [3.987, 2.076, 7.37], [8.492, 9.428, 5.904], [8.948, 5.914, 11.026], [2.027, 5.174, 11.962], [3.516, 6.712, 10.024], [8.45, 3.27, 10.924], [5.31, 1.259, 7.001], [0.48, 10.253, 5.346], [3.629, 1.942, 9.991], [3.064, 2.584, 8.568], [1.019, 0.152, 9.918], [4.545, 8.185, 12.161], [2.675, 5.5, 9.203], [3.213, 7.612, 11.364], [5.429, 8.11, 15.27], [5.331, 2.596, 20.098], [7.294, 5.054, 20.999], [1.968, 9.245, 22.87], [1.756, 8.372, 17.124], [0.42, 10.0, 17.153], [5.965, 5.247, 18.46], [8.967, 9.245, 22.868], [10.381, 6.566, 17.54], [9.008, 9.45, 20.38], [3.719, 8.919, 24.682], [6.777, 7.657, 14.463], [8.265, 3.419, 15.63], [2.311, 8.079, 20.442], [1.964, 1.272, 22.668], [5.599, 10.27, 17.062], [0.961, 6.136, 15.783], [1.704, 2.565, 16.976], [5.468, 3.994, 22.868], [6.664, 0.655, 18.611], [8.968, 3.997, 22.872], [2.987, 8.73, 18.779], [10.208, 7.638, 19.408], [3.717, 1.226, 24.622], [0.216, 6.478, 24.633], [3.719, 10.358, 23.152], [6.345, 4.976, 15.998], [7.218, 6.477, 24.628], [1.969, 3.997, 22.867], [0.213, 5.414, 21.063], [10.007, 2.277, 18.927], [3.602, 0.216, 20.954], [5.533, 4.5, 20.283], [0.22, 3.667, 24.681], [4.717, 9.707, 18.848], [5.467, 7.773, 24.258], [0.217, 10.36, 23.153], [4.657, 5.973, 17.077], [7.216, 3.667, 24.683], [7.325, 10.493, 21.008], [0.217, 8.921, 24.681], [8.965, 1.273, 22.671], [9.954, 4.408, 17.182], [2.022, 6.166, 20.465], [3.729, 5.174, 20.94], [8.702, 6.193, 15.984], [8.396, 1.409, 17.94], [8.902, 6.304, 20.523], [8.967, 7.773, 24.259], [8.969, 6.524, 22.674], [3.719, 6.477, 24.63], [5.467, 2.522, 24.258], [5.465, 1.272, 22.672], [0.217, 1.227, 24.624], [1.819, 1.0, 20.512], [7.216, 8.918, 24.682], [1.253, 5.379, 18.664], [5.465, 6.52, 22.674], [5.011, 2.747, 12.214], [8.968, 2.522, 24.257], [1.967, 7.774, 24.262], [1.244, 10.107, 15.123], [4.098, 1.114, 17.027], [0.218, 5.112, 23.159], [5.469, 9.244, 22.866], [3.718, 5.111, 23.157], [7.218, 1.226, 24.629], [5.54, 0.667, 20.336], [7.218, 5.109, 23.156], [1.966, 6.524, 22.677], [1.968, 2.522, 24.254], [7.219, 10.36, 23.155], [3.717, 3.668, 24.682], [1.711, 10.458, 18.694], [9.29, 10.154, 18.536], [6.645, 3.641, 14.49], [3.476, 2.523, 16.007], [5.799, 8.043, 16.888], [7.81, 4.703, 17.273], [1.939, 7.736, 14.91], [7.393, 1.971, 13.7], [0.207, 10.402, 21.042], [0.828, 3.442, 18.341], [10.074, 4.81, 14.583], [8.618, 1.048, 14.779], [9.779, 1.062, 16.425], [9.747, 8.41, 16.482], [8.569, 5.942, 18.521], [8.695, 9.754, 14.353], [5.033, 9.659, 15.129], [5.198, 2.635, 15.136], [3.562, 6.793, 18.485], [7.57, 3.205, 18.293], [8.654, 7.854, 14.923], [2.455, 1.927, 14.506], [1.936, 2.845, 19.805], [7.298, 0.721, 16.227], [7.859, 7.919, 20.612], [3.672, 4.302, 16.654]]}, "structure_after_r2SCAN": {"cell_angstrom": [10.5, 10.5, 30.0], "elements": "Si O O O O Si Si O O O Si O Si O O Si Si O Si Si O O O O O O O Si O O Si O O O O O O O Si O Si Si O O Si O Si O O O O Si O O O O Si O O O Si O O Si O O Si O O Si Si Si O O O O Hf O O Hf Hf O O O O O Hf O O O O O Hf O O O Hf O O O O O O Hf O O Hf Hf Hf O O O O O Hf O O Hf Hf Hf O O Hf O O Hf O O O O Hf Hf O O Hf O Hf O Hf Hf O Hf Hf O O O Ta Ta O Ta Dy O O Ta Dy Ta O O O O O O O O Ta O O O O O", "tags": "11111010010010001101010101001101001111001001101010010010000111100101101111211121121112111212112221221111212212122111111222222121212211222212222211111111111111111111111111", "positions_angstrom": [[8.153, 4.578, 11.577], [7.164, 9.323, 12.09], [2.106, 8.617, 10.982], [10.067, 9.469, 11.78], [6.537, 4.792, 11.256], [1.683, 9.349, 6.04], [9.138, 6.849, 9.734], [3.358, 4.165, 8.636], [4.925, 0.256, 5.797], [8.488, 8.238, 10.197], [9.61, 0.079, 6.224], [5.833, 0.377, 8.264], [5.267, 4.291, 12.172], [0.012, 7.313, 8.916], [5.95, 8.423, 5.468], [5.747, 9.278, 8.534], [7.887, 1.942, 10.07], [4.451, 6.786, 15.296], [7.364, 8.308, 6.312], [4.929, 1.683, 10.96], [2.105, 6.207, 7.883], [8.368, 4.399, 13.194], [8.967, 1.576, 6.046], [10.634, 1.387, 14.096], [4.511, 8.769, 7.589], [5.64, 8.835, 10.028], [7.072, 8.589, 7.895], [4.584, 9.181, 5.994], [8.41, 0.47, 10.494], [5.714, 4.663, 13.661], [1.116, 0.447, 8.345], [1.338, 4.296, 13.03], [8.209, 4.13, 6.736], [3.106, 8.949, 5.317], [10.168, 6.856, 13.809], [2.461, 6.65, 12.516], [6.289, 1.99, 10.165], [4.888, 0.211, 11.62], [8.014, 2.541, 6.968], [8.266, 6.064, 8.636], [8.542, 9.513, 11.175], [0.682, 6.831, 7.511], [0.907, 7.991, 6.433], [1.789, 0.095, 12.567], [5.613, 9.278, 11.576], [1.533, 2.036, 8.33], [1.568, 0.585, 14.104], [8.243, 2.182, 8.54], [1.645, 5.081, 10.424], [2.145, 10.183, 7.352], [6.48, 2.259, 6.56], [1.1, 9.835, 11.322], [10.131, 0.107, 7.782], [10.202, 5.732, 6.855], [3.791, 4.722, 11.755], [7.892, 6.78, 6.143], [8.597, 5.654, 7.087], [3.987, 2.076, 7.37], [8.492, 9.428, 5.904], [9.086, 5.801, 11.001], [2.209, 5.066, 11.982], [3.566, 6.674, 9.996], [8.563, 3.147, 10.914], [5.31, 1.259, 7.001], [0.48, 10.253, 5.346], [3.651, 1.945, 9.984], [3.064, 2.584, 8.568], [1.08, 0.111, 9.916], [4.542, 8.163, 12.14], [2.675, 5.5, 9.203], [3.237, 7.545, 11.345], [5.781, 7.774, 15.277], [5.771, 2.126, 20.127], [7.759, 4.537, 20.996], [2.432, 8.72, 22.873], [2.094, 7.992, 17.151], [0.777, 9.648, 17.183], [6.34, 4.86, 18.477], [9.431, 8.72, 22.871], [10.748, 6.199, 17.548], [9.459, 8.959, 20.414], [4.182, 8.394, 24.685], [7.112, 7.341, 14.43], [8.6, 3.098, 15.563], [2.687, 7.614, 20.455], [2.428, 0.748, 22.671], [5.955, 9.932, 17.079], [1.291, 5.803, 15.77], [2.049, 2.177, 16.982], [5.931, 3.469, 22.871], [7.061, 0.181, 18.649], [9.432, 3.472, 22.874], [3.332, 8.318, 18.808], [10.591, 7.236, 19.414], [4.181, 0.702, 24.625], [0.68, 5.954, 24.636], [4.183, 9.833, 23.155], [6.707, 4.633, 16.0], [7.682, 5.952, 24.631], [2.432, 3.472, 22.87], [0.667, 4.931, 21.048], [10.321, 1.977, 18.965], [4.025, -0.269, 20.95], [5.985, 4.034, 20.287], [0.684, 3.142, 24.684], [5.061, 9.305, 18.803], [5.931, 7.248, 24.261], [0.68, 9.835, 23.156], [5.055, 5.616, 17.094], [7.68, 3.143, 24.686], [7.763, 9.997, 21.009], [0.68, 8.396, 24.684], [9.429, 0.749, 22.674], [10.316, 4.03, 17.121], [2.476, 5.694, 20.477], [4.179, 4.686, 20.93], [9.028, 5.877, 16.003], [8.766, 1.006, 18.016], [9.33, 5.817, 20.544], [9.431, 7.249, 24.262], [9.432, 6.0, 22.677], [4.183, 5.952, 24.633], [5.931, 1.997, 24.261], [5.929, 0.748, 22.675], [0.681, 0.702, 24.628], [2.255, 0.568, 20.541], [7.68, 8.394, 24.686], [1.626, 4.986, 18.646], [5.929, 5.996, 22.678], [5.083, 2.676, 12.22], [9.431, 1.997, 24.26], [2.43, 7.25, 24.265], [1.577, 9.778, 15.127], [4.511, 0.844, 17.053], [0.682, 4.587, 23.162], [5.932, 8.719, 22.869], [4.182, 4.586, 23.16], [7.682, 0.701, 24.632], [5.971, 0.197, 20.377], [7.682, 4.584, 23.159], [2.43, 6.0, 22.68], [2.432, 1.997, 24.257], [7.683, 9.835, 23.158], [4.181, 3.143, 24.685], [2.107, 10.071, 18.706], [9.713, 9.774, 18.597], [6.945, 3.387, 14.449], [3.83, 2.193, 16.004], [6.23, 7.682, 16.87], [8.192, 4.315, 17.264], [2.281, 7.433, 14.948], [7.712, 1.707, 13.672], [0.676, 9.926, 21.049], [1.196, 3.063, 18.362], [10.367, 4.516, 14.609], [8.903, 0.795, 14.818], [10.1, 0.693, 16.482], [10.109, 8.069, 16.501], [8.969, 5.51, 18.544], [8.977, 9.48, 14.427], [5.37, 9.323, 15.156], [5.503, 2.348, 15.057], [3.931, 6.398, 18.48], [7.898, 2.802, 18.231], [8.976, 7.548, 14.955], [2.797, 1.575, 14.507], [2.303, 2.413, 19.796], [7.608, 0.478, 16.269], [8.303, 7.428, 20.695], [4.037, 3.959, 16.674]]}, "notes_on_the_results": {"known_limit": "Where our DFT code holds a lanthanide's 4f shell in the core, it uses pslibrary's PAW files with an added f projector. That projector was set by agreement with VASP, so a repeat in VASP isn't wholly independent. "}, "run_times": ["melt and quench of 2 cells with the learned potential PET-MAD, 64 runs (170 atoms): 2,599 to 6,915 s each on 4 vCPUs (AMD EPYC, Intel Xeon).", "r²SCAN relaxation in our DFT code, 128 runs (170 atoms): 125 to 1,267 s each on 16 vCPUs (AMD EPYC, Intel Xeon).", "HSE06 single point in our DFT code, 4 runs (170 atoms): 543 to 1,200 s each on 16 vCPUs (AMD EPYC, Intel Xeon)."]}